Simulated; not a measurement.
{"formula": "BaZnTe2O7", "space_group": "Ama2", "property": "surface energy and band edges", "of": {"face": "(0 3 1)", "terminations": ["Zn (out of ZnO2), with 2 O at 0.22 Å beneath it as cut", "2 O (out of ZnO2), with Te at 0.56 Å beneath it as cut"]}, "method": {"name": "r²SCAN on a slab", "program": "dft"}, "notes": ["The cut shares one plane's atoms unevenly between the two sides, and a face that ends in a whole plane can have very different values.", "The cut breaks 10.7 Ba–O (2.80 to 2.99 Å), 2.7 Te–O (1.96 to 2.29 Å) and 2.7 Zn–O (2.08 Å) bonds per nm², for the two new faces together.", "The slab's two sides differ, so its energy and stress are their means, and any pair of numbers is in the order of the terminations.", "The slab is bare and stoichiometric. A learned potential (PET-OMat) chose its cut.", "The values leave out spin–orbit coupling.", "The remaining notes are on the crystal's structure and ground state.", "The gap of an oxide of Zn, Cd, In or tetravalent Sn in r²SCAN is often half the real one."], "caution": "Some of these results are doubtful; see the notes after them.", "structure": {"cell": {"a": 5.56, "b": 15.405, "c": 7.323}, "sites": [["Ba", "4b", 0.25, 0.2105, 0], ["Zn", "4b", 0.25, 0.1152, 0.4838], ["Te", "4b", 0.25, 0.4223, 0.7385], ["Te", "4b", 0.25, 0.4266, 0.2547], ["O", "4a", 0, 0, 0.1287], ["O", "4b", 0.25, 0.3654, 0.4985], ["O", "4b", 0.25, 0.4841, 0.9669], ["O", "8c", 0.006, 0.1443, 0.6894], ["O", "8c", 0.0061, 0.3442, 0.8092]], "relaxed_in": "r²SCAN", "starting_structure": "a measured one from the Crystallography Open Database", "slab": {"atoms": 110, "thickness_A": 21.0, "surface_cell": {"a": 5.56, "b": 13.42, "gamma": 90.0}}}, "values": {"mean_surface_energy_J_per_m2": null, "ionisation_energy_eV": null, "electron_affinity_eV": null}, "ground_state": {"method": "r²SCAN", "program": "dft", "energy_above_hull_meV_per_atom": 0, "magnetic_order": "none"}, "notes_on_the_results": {"notes": ["As cut, the slab has an electric field inside, from a polar cut or from charge that passes between its sides, and it wasn't relaxed. Another termination of this face needn't have one. Such a field tilts a slab's levels, and makes its energy depend on its thickness. So its figures are unreliable, and none is given as a value."], "on_the_method": {"known_error": "None applies, since it gives no value."}}, "run_times": {"this_property": ["The learned potential PET-OMat, first guess at the structure, which DFT may not use (22 atoms): 14 s on 4 vCPUs (AMD EPYC).", "The learned potential PET-OMat, screening and relaxations of candidate slabs, 5 runs (at most 128 atoms): from 71 s (1 face) to 9.6 min (13 faces) on 16 vCPUs, summing to 20 min.", "r²SCAN relaxation in a fixed cell, 2 runs (9 k-points, cell with vacuum): 26 s (44 atoms, 7 steps) and 39 s (66 atoms, 5 steps) on 16 vCPUs (AMD EPYC).", "r²SCAN single point, 7 runs: from 18 s (22 atoms, 48 k-points) to 55 s (44 atoms, 12 k-points, cell with vacuum) on 4 vCPUs (AMD EPYC), summing to 3.6 min.", "r²SCAN single point, 15 runs: from 28 s (66 atoms, 12 k-points, cell with vacuum) to 8.7 min (132 atoms, 30 k-points, cell with vacuum) on 16 vCPUs (AMD EPYC), summing to 38 min.", "r²SCAN single point with band energies (66 atoms, 12 k-points, bands at 22 k-points, cell with vacuum): 69 s on 16 vCPUs (AMD EPYC).", "r²SCAN single point with band energies, 2 runs (22 atoms, bands at 1 k-point): 13 s (32 k-points) and 20 s (36 k-points) on 4 vCPUs (AMD EPYC).", "HSE06 single point with band energies (22 atoms, 36 k-points, bands at 2 k-points): 51 s on 16 vCPUs (AMD EPYC).", "HSE06 single point (44 atoms, 6 k-points, cell with vacuum): 70 s on 16 vCPUs (AMD EPYC).", "Together these used 17 vCPU-hours.", "These runs were for 6 cuts of its faces together."]}}